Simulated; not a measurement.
{"formula": "K2MgU2Te6", "space_group": "C2/m", "property": "electric field gradients and quadrupole couplings", "method": {"name": "r²SCAN+rVV10", "program": "dft", "known_error": "These runs use the DFT code's usual PAW data, as the ground state did."}, "notes": ["The gradients are for atoms at rest. Vzz is the tensor's principal value of largest size. A coupling is the size of eQVzz/h, for the isotope's tabulated quadrupole moment Q (Stone, IAEA, INDC(NDS)-0833, 2021). A site's number counts its element's sites in the structure's order.", "Spin–orbit coupling is left out, which can move the gradients at and beside U and Te. In our tests it moved some heavy elements' by next to nothing, and Bi's in Bi₂Se₃ by over half.", "The gradients are those of the magnetic state, whose order, uneven filling of the orbitals or slight distortion can give a site a gradient or an asymmetry that the structure's symmetry forbids. Where it makes a site's atoms differ, the largest is given. An NQR line leaves out the hyperfine field of that order, which would split it.", "The remaining notes are on the crystal's structure and ground state.", "A partly filled 5f shell has several states in r²SCAN, and a calculation can end in one that is up to 0.1 eV per atom above the lowest, with another gap and another ranking of the magnetic orders.", "The ground state's moments on uranium are the spins alone, without the orbital moments that spin–orbit coupling brings. The real moments on uranium, and their order, may be quite different, or they may vanish.", "DFT can miss strong correlation in the 5f bands of uranium, so the real states at the Fermi level may be quite different.", "r²SCAN+rVV10 can give a metal moments that are too large, or that the real one lacks, and can choose the wrong order."], "caution": "Some of these results are doubtful; see the notes after them.", "values": {"sites": {"K": {"Vzz_1e21_V_per_m2": -0.97, "asymmetry": 0.02, "isotope": "39K", "quadrupole_coupling_size_MHz": 1.42, "highest_NQR_line_MHz": 0.708}, "Mg": {"Vzz_1e21_V_per_m2": -0.13, "asymmetry": 0.43, "Vzz_axis": "at 48° to its shortest bond (to Te)", "isotope": "25Mg", "quadrupole_coupling_size_MHz": 0.636, "highest_NQR_line_MHz": 0.185}, "U": {"Vzz_1e21_V_per_m2": null}, "Te1": {"Vzz_1e21_V_per_m2": 5.78, "asymmetry": 0.01}, "Te2": {"Vzz_1e21_V_per_m2": 5.35, "asymmetry": 0.94}}}, "structure": {"cell": {"a": 7.562, "b": 13.107, "c": 8.629, "beta": 107.1}, "sites": [["K", "4g", 0, 0.1678, 0], ["Mg", "2c", 0, 0, 0.5], ["U", "4h", 0, 0.3325, 0.5], ["Te", "4i", 0.2646, 0, 0.2902], ["Te", "8j", 0.2366, 0.1634, 0.708]], "relaxed_in": "r²SCAN+rVV10", "starting_structure": "a calculated one from the Alexandria database"}, "ground_state": {"method": "r²SCAN+rVV10", "program": "dft", "energy_above_hull_meV_per_atom": 44, "magnetic_order": "ferromagnetic", "kind_of_order_is_decided_in_this_method": false}, "notes_on_the_results": {"notes": ["In 10²¹ V/m², Vzz comes out as −3.09 (asymmetry 0.77) at U. That isn't given as a value, since the f shell may be partly filled, and this calculation can't be relied on for which of its orbitals are filled.", "At K, Te1 and Te2, a coarser mesh of k-points may change the gradient by up to a quarter, or by 0.04 × 10²¹ V/m² where it is small.", "Where the asymmetry is near 1, Vzz's sign and axis say little.", "The remaining notes are on the crystal's structure and ground state.", "The magnetic order is undecided, since the states that were compared may fill their orbitals differently.", "The ground state's bands, in r²SCAN+rVV10, touch or overlap only slightly, and that functional can close a real gap.", "Spin–orbit coupling takes the ground state's density of states at the Fermi level from 0.15 to 0.20 per eV per atom."]}, "run_times": {"this_property": ["r²SCAN+rVV10 single point with electric field gradients, 2 runs (11 atoms, 480 k-points, spin-polarised): 4.8 to 8.5 min each on 16 vCPUs (Intel Xeon).", "r²SCAN+rVV10 search for the lowest filling of the orbitals with electric field gradients (11 atoms, 480 k-points, spin-polarised): 13 min on 16 vCPUs (Intel Xeon).", "r²SCAN+rVV10 single point with electric field gradients on a coarser k-mesh as a check, 2 runs (11 atoms, 245 k-points, spin-polarised): 84 s to 2.1 min each on 16 vCPUs (Intel Xeon).", "r²SCAN+rVV10 search for the lowest filling of the orbitals with electric field gradients on a coarser k-mesh as a check (11 atoms, 245 k-points, spin-polarised): 6.4 min on 16 vCPUs (Intel Xeon).", "Together these used 9.6 vCPU-hours."]}}